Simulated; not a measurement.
{"formula": "CaAg2GeSe4", "space_group": "I222", "property": "orbital make-up of the electronic states", "method": {"name": "r²SCAN+rVV10, with Löwdin's projections of the states", "program": "our DFT code", "known_error": "In our tests on 61 crystals, our DFT code and VASP agreed within 0.05 eV on a centre and 1 point on a share nine times in ten, but another choice of orbitals often changes a share by 10 to 60% of itself, and typically moves a centre by 0.1 eV, or by 0.3 for an early metal's d and 0.7 for a metal's p."}, "notes": ["Our DFT code projects the states on free atoms' orbitals, made orthogonal by Löwdin's method, and our own script averages over energy, so counts and shares are approximate.", "A shell's centre is the mean energy of the middle 80% of its filled states, over all its element's atoms, and its marks are the means around their 10% and 90% points. Its count includes its share of the bonds, so a formally empty shell has one too.", "Energies are from the valence-band top, and states are counted down to −12 eV, or −17 for Ge 4s, Ge 4p and Se 4p. A shell may have gaps between its marks, so its centre is a mean and needn't be a level. Weight in a distant band can pull a mark far out, and the centre too.", "The shares of the highest filled and the lowest empty state are means over any states that are degenerate with them. Those within 0.3 eV can differ, since a flatter band nearby can outweigh that state.", "The rest of the states lies in shells that aren't named, such as most elements' outer s, or in no orbital, as between the atoms. At the lowest empty state it is so large that the named shells are a poor description. Most metals' empty p shells aren't projected on, so their neighbours' counts and shares take in part of that weight.", "The empty d shell of Ca is projected on for the shares, and not for the counts.", "The d shell of Ca is wide enough to take in part of the neighbours' states, so its weight in the filled states can be too high.", "These states are calculated without spin–orbit coupling, which would split Se 4p.", "The remaining notes are on the crystal's structure and ground state.", "r²SCAN+rVV10 puts Cu's and Ag's filled d levels too high, so such a compound's gap is typically 0.6 to 1.1 eV too narrow, and can close."], "structure": {"cell": {"a": 7.121, "b": 7.367, "c": 7.431}, "sites": [["Ag", "4g", 0, 0.2997, 0], ["Ca", "2b", 0.5, 0, 0], ["Ge", "2c", 0, 0, 0.5], ["Se", "8k", 0.191, 0.1847, 0.3157]], "relaxed_in": "r²SCAN+rVV10", "starting_structure": "a calculated one, made by putting other elements into a structure from the Materials Project or the Crystallography Open Database and relaxing it with the learned potential PET-OMat"}, "values": {"filled_shells": {"Ag 4d": {"electrons_per_atom": 9.8, "centre_eV": -4.68, "lower_mark_eV": -5.8, "upper_mark_eV": -3.1}, "Ge 4s": {"electrons_per_atom": 1.3, "centre_eV": -11.08, "lower_mark_eV": -15.4, "upper_mark_eV": -8.0}, "Ge 4p": {"electrons_per_atom": 2.3, "centre_eV": null, "lower_mark_eV": null, "upper_mark_eV": -3.5}, "Se 4p": {"electrons_per_atom": 4.8, "centre_eV": -3.94, "lower_mark_eV": -6.5, "upper_mark_eV": -1.9}}, "shares_within_0.3_eV_of_the_valence_band_top_percent": {"Se 4p": 70, "Ag 4d": 25, "Ge 4p": 1, "the rest": 4}, "shares_within_0.3_eV_of_the_conduction_band_bottom_percent": {"Se 4p": 37, "Ge 4s": 23, "Ca 3d": 11, "Ag 4d": 4, "the rest": 25}, "shares_of_the_highest_filled_state_percent": {"Se 4p": 73, "Ag 4d": 25, "the rest": 2}, "shares_of_the_lowest_empty_state_percent": {"Se 4p": 20, "Ge 4s": 8, "Ag 4d": 5, "Ca 3d": 3, "the rest": 65}}, "ground_state": {"method": "r²SCAN+rVV10", "program": "our DFT code", "energy_above_hull_meV_per_atom": 45, "magnetic_order": "none"}, "notes_on_the_results": {"notes": ["Part of Ge 4p lies far down, among the s bands, which pull its lower mark down to −14.2 eV, and can pull its centre too, which comes out at −7.22 eV, so neither is given as a value."]}, "run_times": {"this_property": ["Our DFT code, r²SCAN+rVV10 single point with density of states, 2 runs (8 atoms, 6×6×6 k-mesh, 11×11×11 k-mesh for the density of states): 32 to 38 s each on 16 vCPUs (AMD EPYC).", "Of these, the runs added for the analysis of the shells (methods run: r²SCAN+rVV10) used 10 vCPU-minutes.", "Of these, the runs added for the analysis of the band edges (methods run: r²SCAN+rVV10) used 8.5 vCPU-minutes.", "A calculation may also rest on runs that weren't added for it."]}}